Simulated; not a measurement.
{"formula": "V12AlSn3", "space_group": "Pmmm", "property": "plasma frequency and Fermi velocity", "method": {"name": "r²SCAN", "program": "The DFT code and BoltzTraP2 26.3.1", "known_error": "In our tests on 28 metals, its plasma frequencies missed the measured ones by 13% in the median and were mostly too high, most of all in the magnets Fe and FeSn, at 1.7 and 2.6 times the measured."}, "notes": ["BoltzTraP2 interpolated the bands from 430 irreducible k-points. The sums over the Fermi surface are at 300 K, without spin–orbit coupling, averaged over magnetic domains. The plasma frequency is Drude's, unscreened. All electrons are taken to have one mean free path λ, which isn't calculated. Correlations that make electrons heavier are left out.", "These are the figures of the magnetic order that is given, and can change much with that order.", "The remaining notes are on the crystal's structure and ground state.", "r²SCAN can give a metal moments that are too large, or that the real one lacks, and can choose the wrong order."], "caution": "The crystal's structure or ground state is in some doubt; see the notes after the results.", "structure": {"cell": {"a": 4.977, "b": 4.968, "c": 9.978}, "sites": [["V", "2i", 0.2599, 0, 0], ["V", "2j", 0.2477, 0, 0.5], ["V", "2r", 0, 0.5, 0.1202], ["V", "2r", 0, 0.5, 0.375], ["V", "4v", 0.5, 0.2531, 0.2424], ["Al", "1f", 0.5, 0.5, 0], ["Sn", "1h", 0.5, 0.5, 0.5], ["Sn", "2q", 0, 0, 0.2489]], "relaxed_in": "r²SCAN", "starting_structure": "a calculated one from the Materials Project"}, "values": {"plasma_frequency_eV": 1.24, "rms_fermi_velocity_1e5_m_per_s": 1.15, "resistivity_times_mean_free_path_1e-16_ohm_m2": 39.9, "lowest_plasma_frequency_eV": 1.04, "highest_plasma_frequency_eV": 1.44, "resistivity_times_mean_free_path_along_best_axis_1e-16_ohm_m2": 31.5, "resistivity_times_mean_free_path_along_worst_axis_1e-16_ohm_m2": 53.5}, "ground_state": {"method": "r²SCAN", "program": "dft", "energy_above_hull_meV_per_atom": 33, "magnetic_order": "antiferromagnetic"}, "notes_on_the_results": {"notes": ["The plasma frequency is 1.44 eV along c, 1.21 along a and 1.04 along b, with a root mean square of 1.24. On their own k-mesh, these sums have 0.69 states per eV and atom at the Fermi level.", "The resistivity times λ is 31.5 × 10⁻¹⁶ Ω m² along c, 40.4 along a and 53.5 along b, with a harmonic mean of 39.9.", "The remaining notes are on the crystal's structure and ground state.", "In its magnetic order, a distortion strains the crystal by up to 0.2% and shifts atoms by up to 0.07 Å, which is averaged out in the structure that is given."]}, "run_times": {"this_property": ["r²SCAN single point with band energies, 3 runs (16 atoms, 360 k-points, spin-polarised): from 1.7 min (bands at 148 k-points) to 3.5 min (bands at 320 k-points) on 16 vCPUs, summing to 7.3 min.", "BoltzTraP2, band interpolation and Boltzmann transport, 2 runs (16 atoms): 6 s (24 bands, 148 irreducible k-points) and 7 s (22 bands, 430 irreducible k-points) on 4 vCPUs (AMD EPYC).", "Together these used 2.0 vCPU-hours."]}}